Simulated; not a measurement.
{"material": "amorphous Si₈₆Mg₁₄ oxynitride with 20% N", "nominal_atomic_percent": {"Mg": 5.2, "N": 12.57, "O": 50.27, "Si": 31.96}, "how_its_cells_were_made": "The learned potential PET-MAD-S 1.6 cooled 6 melts of about 98 atoms (starting temperature 3500 to 4400 K) at 77 to 97 K/ps, with its pressure corrected to DFT's, to 45% of their starting temperature, and then to 300 K in a few ps. VASP, in r²SCAN+rVV10 without spin, then relaxed each glass's atoms and volume at 0 K. Springs kept the hot anions from pairing. So fast a quench leaves more disorder than a real glass has, and the composition may really crystallise or unmix.", "cell": "Number 4 of 6. One cell's values scatter about the glass's.", "atoms_in_the_cell": {"Mg": 5, "N": 12, "O": 49, "Si": 31}, "structure": {"method": "A learned potential's quench, last relaxed in r²SCAN+rVV10 by our DFT code.", "cubic_cell_side_angstrom": 10.86, "positions_angstrom": {"Mg": [[5.05, 6.21, 5.18], [5.89, 9.49, 4.2], [7.8, 9.0, 10.37], [2.62, 8.89, 5.49], [3.94, 7.55, 2.77]], "N": [[1.25, 9.59, 0.98], [1.95, 3.7, 3.24], [3.07, 5.63, 7.81], [1.12, 7.03, 10.53], [7.23, 10.23, 1.08], [0.61, 2.43, 1.58], [9.72, 0.34, 1.23], [3.56, 3.9, 5.73], [1.75, 8.24, 7.28], [9.61, 8.41, 0.32], [10.04, 10.51, 5.19], [3.19, 7.42, 0.98]], "O": [[3.95, 7.55, 6.05], [4.29, 7.51, 8.68], [5.43, 9.06, 10.59], [2.32, 0.17, 2.97], [6.43, 1.03, 7.77], [7.76, 10.82, 3.7], [7.57, 9.82, 6.09], [5.97, 2.45, 5.58], [1.69, 3.32, 7.84], [5.76, 5.16, 8.73], [3.68, 5.8, 3.79], [0.09, 1.44, 7.12], [2.85, 9.28, 9.86], [10.08, 3.8, 8.27], [3.83, 1.77, 4.32], [6.15, 2.84, 0.41], [10.05, 6.13, 1.69], [7.37, 3.38, 7.64], [4.78, 0.53, 0.99], [8.75, 8.41, 3.9], [6.33, 5.3, 6.15], [4.52, 1.69, 9.55], [10.7, 6.28, 7.55], [10.85, 9.38, 2.96], [8.35, 5.88, 3.82], [3.73, 5.36, 10.37], [1.55, 5.14, 5.58], [6.25, 7.53, 4.24], [4.61, 10.15, 8.27], [8.2, 5.7, 8.07], [0.21, 1.85, 9.77], [9.73, 5.78, 10.03], [4.14, 10.12, 4.9], [3.99, 1.55, 7.0], [3.48, 2.75, 0.94], [7.72, 1.94, 2.25], [2.35, 8.5, 3.55], [8.95, 2.68, 0.14], [0.1, 7.92, 5.3], [0.21, 2.01, 4.5], [1.74, 4.74, 0.83], [8.31, 1.51, 5.94], [1.83, 0.15, 5.47], [9.95, 3.97, 3.25], [7.39, 8.67, 8.52], [5.05, 9.2, 2.43], [9.8, 8.76, 7.47], [7.88, 4.52, 1.65], [8.1, 7.36, 6.13]], "Si": [[8.4, 0.07, 5.22], [8.11, 0.37, 2.04], [7.64, 3.03, 1.06], [4.76, 1.98, 0.28], [10.34, 6.85, 0.21], [0.33, 0.85, 5.62], [0.37, 3.0, 3.23], [4.87, 0.89, 8.19], [4.37, 2.45, 5.69], [2.09, 8.39, 0.14], [6.9, 4.94, 7.55], [2.45, 6.07, 0.3], [9.71, 5.38, 8.47], [9.08, 5.16, 2.56], [3.06, 7.26, 7.35], [2.1, 3.34, 1.54], [7.05, 2.12, 6.74], [10.16, 8.98, 4.41], [4.31, 5.75, 8.96], [0.29, 2.59, 8.29], [8.17, 8.63, 7.16], [4.35, 9.04, 9.39], [10.34, 1.83, 0.43], [1.67, 9.6, 2.62], [0.17, 7.78, 6.99], [3.11, 0.36, 4.38], [2.69, 4.68, 4.41], [10.4, 9.62, 1.12], [2.36, 4.43, 6.85], [5.59, 9.98, 1.14], [7.81, 7.21, 4.55]]}}, "density": {"method": "The volume that VASP's r²SCAN+rVV10 gave after the learned potential's quench.", "known_error": "It was 4% from the measured density (root mean square) in 45 oxide glasses and dense films.", "g_per_cm3": 2.52}, "thermal_conductivity": {"method": "Calculated by the harmonic theory of Allen and Feldman, in r²SCAN+rVV10 without spin, by our plane-wave PAW DFT code. That relaxed the cell's atoms again at its volume, to 0.003 eV/Å, and found its force constants by perturbation theory, at 500 eV and Γ. They were interpolated to 4×4×4 wavevectors, with the long-ranged forces of the Born charges. A mode's diffusivity sums its couplings to the others by the heat flux, and we gave that sum's delta function a Gaussian's standard deviation of 1.6 meV, which is four spacings of the lower half of the modes. The modes have Bose–Einstein statistics, and the structure is frozen at every temperature. Anharmonicity, the long free paths of sound waves, any electrons' heat and a film's interfaces are left out.", "known_error": "It usually reads low, and it failed its check on films. For about 55 bulk oxide glasses at room temperature, it gave a median 0.8 of the measured value, and 0.65 to 1.1 for eight in ten. About a quarter of those were measured as diffusivities, which we multiplied by our own heat capacities. For 19 oxide and nitride films the median was 0.8 too, but that range was 0.5 to 1.6, and it predicted the changes between one laboratory's films no better than assuming none. In–Zn and In–Ga–Zn oxides read 0.45 to 0.75, and no oxide of Hf or Zr could be checked. Other temperatures are nearly unchecked, and the cold values can be much lower still, as Si₃N₄'s was at 100 K.", "at_300_k_w_per_m_k": 1.03, "along_x_y_and_z_at_300_k_w_per_m_k": [1.0, 1.05, 1.03], "by_temperature_w_per_m_k": {"100 K": 0.473, "150 K": 0.688, "200 K": 0.839, "250 K": 0.948, "300 K": 1.03, "400 K": 1.14, "500 K": 1.21, "600 K": 1.25}}, "dielectric_response": {"method": "Perturbation theory in r²SCAN+rVV10 by our DFT code, on a shifted 2×2×2 mesh, with the ions' part from the harmonic modes at Γ. One soft mode can dominate that part in a cell.", "known_error": "These weren't themselves checked against measurements. In 356 oxide cells both constants were a median 2% above those of a method in VASP, whose static constant erred by about 25% against measured oxides. That one was 1.6 to 1.8 times too high for five of nine films with much La or Zr, and only 0.4 to 0.6 of the four highest measured constants, those of Nb₂O₅, SrTa₂O₆, LaLuO₃ and a bismuth borate.", "electronic_dielectric_constant": 2.55, "static_dielectric_constant": 5.24, "mean_born_charges_e": {"Mg": 2.01, "N": -1.99, "O": -1.72, "Si": 3.16}}, "run_times": ["r²SCAN+rVV10 relaxation, perturbation theory with a field and Allen–Feldman sums in our DFT code (97 atoms): 405 s on 16 vCPUs (AMD EPYC)."]}